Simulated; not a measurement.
{"formula": "AgNi2S3", "space_group": "P-3m1", "property": "optical response and colour of a metal", "method": {"name": "r²SCAN", "program": "dft", "known_error": "In our tests on 21 metals, its reflectance near 633 nm missed the measured one by 4 percentage points in the median, but by 19 to 28 in copper, TiN and AuAl₂, and in an earlier test by 38 in VN."}, "notes": ["The spectrum is that of independent particles, without local fields or spin–orbit coupling. The free electrons' damping isn't calculated, but taken as 0.1 eV. The transitions between bands are smeared by 0.1 eV, and their lifetimes, which would smooth peaks and dips, are left out.", "A reflectance is a flat surface's at normal incidence, and the colour is that of its mirror reflection in daylight. They and ε are means over polarisations. The film is free-standing and has that mean ε, and the sunlight is AM1.5G. The sphere is far smaller than the wavelength, and a value for a range is a mean over photon energy.", "The remaining notes are on the crystal's structure and ground state.", "r²SCAN puts Cu's and Ag's filled d levels too high, so such a compound's gap is typically 0.6 to 1.1 eV too narrow, and can close."], "caution": "Some of these results are doubtful; see the notes after them.", "values": {"unscreened_plasma_energy_of_free_electrons_eV": null, "polarisation_of_plasmon_and_onset": "none, as they are those of the mean ε", "lowest_plasmon_eV": null, "interband_onset_eV": null, "reflectance_percent": {"450 nm": 50, "550 nm": 46, "633 nm": 52, "650 nm": 52}, "permittivity_at_633_nm": {"ε1": 5.4, "ε2": 22}, "interband_ε2": {"0.5 eV": 36, "0.75 eV": 21, "1 eV": 16, "1.25 eV": 15, "1.5 eV": 15, "2 eV": 21, "3 eV": 9.9, "5 eV": 4.4}, "colour_CIELAB": {"L*": 75, "a*": 4, "b*": -1, "C*": 4}, "sunlight_absorbed_by_an_opaque_piece_percent": 52, "daylight_through_a_10_nm_film_percent": 25, "width_of_hyperbolic_range_eV": 0.0, "absorption_of_a_small_sphere_in_water_um2_per_um3": {"400 to 700 nm": 16, "700 to 1350 nm": 4.0}, "mean_interband_ε2_from_800_to_2500_nm": 19}, "structure": {"cell": {"a": 6.632, "c": 5.128}, "sites": [["Ag", "2d", "1/3", "2/3", 0.3742], ["Ni", "1a", 0, 0, 0], ["Ni", "3e", 0.5, 0, 0], ["S", "6i", 0.1735, 0.8265, 0.7827]], "relaxed_in": "r²SCAN", "starting_structure": "a calculated one from the Alexandria database"}, "ground_state": {"method": "r²SCAN", "program": "dft", "energy_above_hull_meV_per_atom": 31, "magnetic_order": "none"}, "notes_on_the_results": {"notes": ["In this method it is a semimetal, whose few free carriers depend on how the Fermi level is smeared. Their plasma energy comes out about 0.5 eV (0.6 across c and 0.3 along c), which is too rough to count as a value, and the plasmon gets none either.", "Up to 8 eV, the mean ε₂ of the transitions between bands has local peaks of 36 at 0.5 eV, 23 at 1.9 eV, 7.9 at 4.2 eV and 5.1 at 6.7 eV. It is already over 1 at 0.3 eV, the lowest energy that is looked at, so no onset is given.", "Between 0.5 and 5 eV, a small sphere of it in water absorbs with its most prominent peak at 4.90 eV, where its cross-section for each volume is 68 μm² per μm³ and ε is −0.07 + 5.3i for the polarisation that absorbs most. The sphere's plasmon needs ε₁ near −3.5 and a small ε₂.", "From 2.54 eV to 3.85 eV, ε₁ is negative for one polarisation and positive for another, and that is the widest of several such stretches. But to count as hyperbolic it has to be larger in size than ε₂ in both, and no such range is 0.05 eV wide. Within that stretch it comes nearest at 3.24 eV, where ε is −3.0 + 7.8i across c and 2.5 + 6.5i along c."]}, "run_times": {"this_property": ["r²SCAN single point with independent-particle optics (12 atoms, 432 k-points, 153 bands, k·p interpolation between the k-points): 1.9 min on 4 vCPUs (AMD EPYC)."]}}